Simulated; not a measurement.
{"formula": "Rb3Br2Cl", "space_group": "Immm", "property": "orbital make-up of the electronic states", "method": {"name": "r²SCAN+rVV10, with Löwdin's projections of the states", "program": "our DFT code", "known_error": "In our tests on 61 crystals, our DFT code and VASP agreed within 0.05 eV on a centre and 1 point on a share nine times in ten, but another choice of orbitals often changes a share by 10 to 60% of itself, and typically moves a centre by 0.1 eV, or by 0.3 for an early metal's d and 0.7 for a metal's p."}, "notes": ["Our DFT code projects the states on free atoms' orbitals, made orthogonal by Löwdin's method, and our own script averages over energy, so counts and shares are approximate.", "A shell's centre is the mean energy of the middle 80% of its filled states, over all its element's atoms, and its marks are the means around their 10% and 90% points. Its count includes its share of the bonds, so a formally empty shell has one too.", "Energies are from the valence-band top, and states are counted down to −17 eV. A shell may have gaps between its marks, so its centre is a mean and needn't be a level. Weight in a distant band can pull a mark far out, and the centre too.", "The shares of the highest filled and the lowest empty state are means over any states that are degenerate with them. Those within 0.3 eV can differ, since a flatter band nearby can outweigh that state.", "These states are calculated without spin–orbit coupling, which would split Br 4p and Rb 4p.", "The remaining notes are on the crystal's structure and ground state.", "The gap of a halide in r²SCAN+rVV10 is typically 25 to 35% too narrow, by our tests."], "caution": "Some of these results are doubtful; see the notes after them.", "structure": {"cell": {"a": 4.766, "b": 6.757, "c": 14.318}, "sites": [["Rb", "2a", 0, 0, 0], ["Rb", "4i", 0, 0, 0.3411], ["Br", "4j", 0.5, 0, 0.1689], ["Cl", "2d", 0.5, 0, 0.5]], "relaxed_in": "r²SCAN+rVV10", "starting_structure": "a calculated one from the Alexandria database"}, "values": {"filled_shells": {"Rb 4p": {"electrons_per_atom": 6.0, "centre_eV": -8.63, "lower_mark_eV": -8.7, "upper_mark_eV": -8.5}, "Br 4p": {"electrons_per_atom": 5.8, "centre_eV": -0.34, "lower_mark_eV": -0.7, "upper_mark_eV": -0.1}, "Cl 3p": {"electrons_per_atom": 5.8, "centre_eV": -0.7, "lower_mark_eV": -0.9, "upper_mark_eV": -0.4}}, "shares_within_0.3_eV_of_the_valence_band_top_percent": {"Br 4p": 95, "Cl 3p": 3, "the rest": 2}, "shares_within_0.3_eV_of_the_conduction_band_bottom_percent": {"Br 4p": 1, "the rest": 98}, "shares_of_the_highest_filled_state_percent": {"Br 4p": 94, "Cl 3p": 5, "the rest": 1}, "shares_of_the_lowest_empty_state_percent": {"the rest": 100}}, "ground_state": {"method": "r²SCAN+rVV10", "program": "our DFT code", "energy_above_hull_meV_per_atom": 8, "magnetic_order": "none"}, "notes_on_the_results": {"notes": ["The highest energy at which Rb 4p holds most of the states is −8.49 eV, and the next band begins 7.40 eV above that.", "The rest of the states lies in shells that aren't named, such as most elements' outer s, or in no orbital, as between the atoms. At the conduction-band bottom it is so large that the named shells are a poor description. Most metals' empty p shells aren't projected on, so their neighbours' counts and shares take in part of that weight."]}, "run_times": {"this_property": ["Our DFT code, r²SCAN+rVV10 single point with density of states (6 atoms, 6×6×6 k-mesh, 12×12×12 k-mesh for the density of states): 22 s on 16 vCPUs (Intel Xeon)."]}}